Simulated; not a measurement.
{"formula": "InGa2N3", "space_group": "Cmc2_1", "property": "electric field gradients and quadrupole couplings", "method": {"name": "r²SCAN", "program": "dft", "known_error": "In our tests on 74 crystals, 83 quadrupole couplings of various elements lay typically 10% from the measured ones, and within 25% four times in five, though small ones can be far off."}, "notes": ["The gradients are for atoms at rest. Vzz is the tensor's principal value of largest size. A coupling is the size of eQVzz/h, for the isotope's tabulated quadrupole moment Q (Stone, IAEA, INDC(NDS)-0833, 2021). A site's number counts its element's sites in the structure's order.", "Spin–orbit coupling is left out, which can move the gradients at and beside In. In our tests it moved some heavy elements' by next to nothing, and Bi's in Bi₂Se₃ by over half.", "The remaining notes are on the crystal's structure and ground state.", "The gap in r²SCAN is typically 20 to 30% too narrow, by our tests."], "caution": "Some of these results are doubtful; see the notes after them.", "structure": {"cell": {"a": 9.919, "b": 5.72, "c": 5.335}, "sites": [["In", "4a", 0, 0.1751, 0], ["Ga", "8b", 0.1705, 0.3366, 0.4968], ["N", "4a", 0, 0.1926, 0.5935], ["N", "8b", 0.1804, 0.3467, 0.1304]], "relaxed_in": "r²SCAN", "starting_structure": "a calculated one from the Materials Project"}, "values": {"sites": {"In": {"Vzz_1e21_V_per_m2": 2.53, "asymmetry": 0.21, "isotope": "115In", "quadrupole_coupling_size_MHz": 47.2, "highest_NQR_line_MHz": 7.85}, "Ga": {"Vzz_1e21_V_per_m2": 0.53, "asymmetry": 0.4, "Vzz_axis": "at 50° to its shortest bond (to N)", "isotope": "69Ga", "quadrupole_coupling_size_MHz": 2.19, "highest_NQR_line_MHz": 1.13}, "N1": {"Vzz_1e21_V_per_m2": 0.27, "asymmetry": 0.88, "isotope": "14N", "quadrupole_coupling_size_MHz": 0.133, "highest_NQR_line_MHz": 0.129}, "N2": {"Vzz_1e21_V_per_m2": 0.25, "asymmetry": 0.16, "isotope": "14N", "quadrupole_coupling_size_MHz": 0.124, "highest_NQR_line_MHz": 0.098}}}, "ground_state": {"method": "r²SCAN", "program": "dft", "energy_above_hull_meV_per_atom": 12, "magnetic_order": "none"}, "notes_on_the_results": {"notes": ["By Löwdin's projections, Ga's p orbital along the axis of Vzz holds 0.48 electrons, and the two across it 0.48 each on average. These counts move charge from anions to cations, so they compare only between sites with like neighbours, and to about 0.03 electron. In our tests an imbalance of under 0.2 electron followed the gradient poorly.", "Where the asymmetry is near 1, Vzz's sign and axis say little."]}, "run_times": {"this_property": ["r²SCAN single point with electric field gradients (12 atoms, 256 k-points): 18 s on 4 vCPUs (AMD EPYC).", "r²SCAN single point (12 atoms, 256 k-points): 22 s on 4 vCPUs (AMD EPYC).", "Together these used 2.7 vCPU-minutes."]}}